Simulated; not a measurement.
{"formula": "FeTi4S8", "space_group": "C2/m", "property": "magnetic moments under pressure", "method": {"name": "r²SCAN, from cells of slightly less and more volume with the shape and atoms relaxed, at 0 K", "program": "dft", "known_error": "In our tests of r²SCAN on three strongly magnetic metals, the net moment's fall with pressure was within 12% of the measured one in two of them, but three times too small in YFe₂, and in 29 crystals whose d ln m/d ln V was 1 or more, another meta-GGA found no magnetic order in half, and typically differed by a factor of two in the rest."}, "notes": ["The remaining notes are on the crystal's structure and ground state.", "Without a U, r²SCAN can turn an insulating sulfide or selenide with moments into a metal, as r²SCAN did GaV₄S₈ in our tests, though most such metals had no gap in HSE06 either.", "r²SCAN can give a metal moments that are too large, or that the real one lacks, and can choose the wrong order."], "caution": "Some of these results are doubtful; see the notes after them.", "structure": {"cell": {"a": 11.51, "b": 6.867, "c": 8.221, "beta": 133.82}, "sites": [["Fe", "2a", 0, 0, 0], ["Ti", "4h", 0, 0.2598, 0.5], ["Ti", "4i", 0.2551, 0, 0.0065], ["S", "4i", 0.0356, 0, 0.331], ["S", "4i", 0.459, 0, 0.6675], ["S", "8j", 0.2091, 0.2481, 0.1684]], "relaxed_in": "r²SCAN", "starting_structure": "a calculated one from the Materials Project"}, "values": {"log_moment_slope_with_log_volume": 1.56, "hydrostatic_bulk_modulus_GPa": 59.2}, "ground_state": {"method": "r²SCAN", "program": "dft", "energy_above_hull_meV_per_atom": 0, "magnetic_order": "ferromagnetic"}, "notes_on_the_results": {"notes": ["With 2% less and more volume (steps of 0.02 in ln V), and the shape and atoms relaxed, in the same magnetic order, the pressure changes by +1.24 and −1.12 GPa, which is a bulk modulus of 59.2 GPa. Each 1% of volume changes a by 0.50%, b by 0.25% and c by 0.37%, and the angles too.", "The integral of the spin density's size, which is 0.38 μB per atom, changes by −3.11% when squeezed and by +3.13% when stretched, so d ln m/d ln V is 1.56. The net moment changes by +0.045 and −0.064 μB per formula unit.", "Its elastic constants didn't settle whether the structure is mechanically stable, and these results are for it with its symmetry kept."]}, "run_times": {"this_property": ["r²SCAN relaxation in a fixed cell, 7 runs (13 atoms, 360 k-points, spin-polarised): from 46 s (3 steps) to 83 s (5 steps) on 16 vCPUs (AMD EPYC), summing to 7.6 min."]}}